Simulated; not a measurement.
{"formula": "SiC", "space_group": "F-43m", "property": "sound speeds, the Debye temperature, and rough estimates of the thermal conductivity", "method": {"name": "Christoffel's equation for sound, starting from the crystal as relaxed in r²SCAN+rVV10", "program": "dft", "run_in": "r²SCAN+rVV10", "by_quantity": ["Debye temperature, longitudinal speed of sound, transverse speed of sound: r²SCAN+rVV10, from the elastic constants"], "in_general": "The elastic constants, from strained cells in the ground state's own method, give the speeds and the Debye temperature. Cahill's model gives the conductivity of a glass, and Slack's formula a rough one for the crystal, with no scattering calculated and the anharmonicity guessed from Poisson's ratio. In our test on 51 measured crystals, with r²SCAN's elastic constants, Slack's was typically off by a factor of 2.6, either way. The ground state's own program gives the stresses. Our own scripts fit the elastic constants to them, and apply the published formulas."}, "structure": {"cell": {"a": 4.352}, "sites": [["Si", "4a", 0, 0, 0], ["C", "4c", 0.25, 0.25, 0.25]], "relaxed_in": "r²SCAN+rVV10", "starting_structure": "a measured one from the Crystallography Open Database"}, "values": {"longitudinal_sound_speed_of_a_polycrystal_in_km/s": 12.44, "shear_sound_speed_of_a_polycrystal_in_km/s": 7.93, "Debye_mean_of_the_sound_speeds_in_km/s": 8.63, "highest_sound_speed_in_any_direction_in_km/s": 13.38, "lowest_sound_speed_in_any_direction_in_km/s": 6.55, "acoustic_impedance_of_a_polycrystal_in_MRayl": 40.2, "Debye_temperature_from_the_elastic_constants_in_K": 1181, "least_lattice_thermal_conductivity_at_300_K_by_Cahill's_model_in_W/(m_K)": 1.72, "lattice_thermal_conductivity_at_300_K_by_Slack's_formula_in_W/(m_K)": 390.1}, "notes_on_the_results": {"notes": ["Sound, from the elastic constants by the DFT code's r²SCAN+rVV10: in a polycrystal 12.44 km/s lengthwise and 7.93 in shear, from a bulk modulus of 229 GPa, a shear modulus of 203 GPa and a density of 3.23 g/cm³. Its acoustic impedance is 40.2 MRayl.", "The three waves' speeds in km/s are 11.32, 9.00 and 9.00 along a. Over all directions they range from 6.55 to 13.38.", "Debye temperature: 1181 K, from a mean speed of 8.63 km/s, which is over the single crystal's directions and weights the slowest waves most.", "Cahill's model gives 1.72 W/(m K) at 300 K for the conductivity that its lattice would have as a glass, which is roughly the least that it could have.", "Slack's formula gives 390 W/(m K) at 300 K, for 2 atoms in the primitive cell and a Grüneisen parameter of 1.14, which is only guessed from Poisson's ratio, 0.16. No scattering of phonons was calculated."]}, "run_times": {"this_calculation": ["r²SCAN+rVV10 relaxation in a fixed cell for the elastic constants, 2 runs (2 atoms, 10×10×10 k-mesh, 3 steps): 7 to 8 s each on 4 vCPUs (Intel Xeon)."]}}